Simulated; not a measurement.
{"formula": "Zr3SiO8", "space_group": "I-42m", "property": "point defect", "of": {"defect": "N on O's site", "site": ["O", "8i", 0.201, 0.201, 0.4161]}, "method": {"name": "HSE06 supercell at one k-point, with the atoms held where r²SCAN left them after a search in PBEsol, and corrected for its size", "program": "VASP 6.6.1, with our DFT code for the band gap and the permittivities, and pydefect 0.10.1 for the correction", "known_error": "Only two deep acceptors' levels were checked, which were 0.06 and 0.13 eV deeper than measured."}, "notes": ["The remaining notes are on the crystal's structure and ground state.", "The gap in r²SCAN is typically 20 to 30% too narrow, by our tests."], "caution": "Some of these results are doubtful; see the notes after them.", "structure": {"cell": {"a": 4.966, "c": 10.455}, "sites": [["Zr", "2a", 0, 0, 0], ["Zr", "4d", 0, 0.5, 0.25], ["Si", "2b", 0, 0, 0.5], ["O", "8i", 0.1893, 0.1893, 0.1613], ["O", "8i", 0.201, 0.201, 0.4161]], "relaxed_in": "r²SCAN", "starting_structure": "a calculated one from the Open Quantum Materials Database"}, "values": {"host_band_gap_eV": 5.66, "stable_charges": null, "transition_levels": [{"charges": "+3/+2", "above_valence_band_eV": 1.5, "below_conduction_band_eV": 4.15}, {"charges": "+2/-1", "above_valence_band_eV": null, "below_conduction_band_eV": null}]}, "ground_state": {"method": "r²SCAN", "program": "our DFT code", "energy_above_hull_meV_per_atom": 47, "magnetic_order": "none"}, "notes_on_the_results": {"notes": ["Charges from +3 to −1 were calculated, in a supercell of 96 atoms whose images lie 9.9 Å apart. There, at one mean-value k-point, away from Γ, VASP relaxed 14 defect structures with PBEsol, and then, with r²SCAN, the best at each charge that the defect held. A relaxation stops, often at its first step in the second functional, once it is predicted to gain under 4 meV more in the first or 8 meV in the second, and that gain is counted. One that runs out of steps may have up to 50 meV left. The size correction (after Kumagai and Oba) uses a static permittivity of 16 to 24 by axis. Of two sites it is on the one that is lowest at a charge of −1, by 0.44 eV in PBEsol. Its other charges were started only there, and on another site its levels may differ.", "VASP then ran HSE06 on five of the defect's structures and on the perfect cell, with the atoms held. Those are the states that were stable in r²SCAN or might become so, and the hybrid hasn't tested any other charge. The valence-band top is the perfect cell's highest level, moved by r²SCAN's step from its k-point to the true top, and the gap of 5.7 eV is HSE06's by our DFT code.", "The study in r²SCAN has these doubts. The closed shell at a charge of +1 came out unstable beside a stable open one, from whose structure it wasn't started. So a lower form or spin of it may have been missed, and its energy and levels aren't settled. The hybrid ran only on its structures, so a level beside a charge of +1 isn't settled here either.", "As the Fermi level rises through the gap, the defect's charge seems to go from +3 to +2, then −1. (+3/+2) lies 1.50 eV above the valence-band top and 4.15 eV below the conduction-band bottom. (+2/−1) isn't settled, and came out 1.89 eV above the valence-band top and 3.77 eV below the conduction-band bottom. It takes more than one electron at once (negative U), and there the charge +1 lies 0.24 eV higher and 0 lies 0.06 eV higher.", "Counting from the valence-band top, the study from r²SCAN's energies, in the same gap, has (+3/+2) at 1.37 eV; (+2/0) at 1.78 eV; (0/−1) at 1.89 eV. Not all of that study's levels are settled.", "At a charge of −1, it has 1 Si at 1.70 Å and 3 Zr at 2.17 to 2.34 Å, where O had 1 Si at 1.66 Å and 3 Zr at 2.28 to 2.49 Å. At a charge of +2, with one unpaired electron and 75% of the atoms' spin on one N, it has 1 O at 1.41 Å and 1 Zr at 2.31 Å, where O had 1 Si at 1.66 Å and 3 Zr at 2.28 to 2.49 Å (of which 2 Zr are now 3.12 to 3.25 Å away and 1 Si is now 1.90 Å away), and lies 1.0 Å off the site. At a charge of +3, it has 2 O at 1.44 to 1.52 Å and 1 Zr at 2.50 Å, where O had 1 Si at 1.66 Å and 3 Zr at 2.28 to 2.49 Å (of which 2 Zr are now 3.16 to 3.56 Å away and 1 Si is now 1.86 Å away), and lies 1.2 Å off the site.", "No charge more positive than +3 was calculated, though it may reach one, so a level may be missing. Only the nearest neighbours are listed, so longer bonds may be left out.", "HSE06 often makes so wide a gap too narrow, by a few tenths of an eV or, in the widest, by over 2 eV, so levels may lie further from one edge or both than is given, and one just inside the true gap may be missed."]}, "run_times": {"this_property": ["Our DFT code, r²SCAN single point (12 atoms, 75 k-points): 5 s on 4 vCPUs (Intel Xeon 6975P-C).", "Our DFT code, HSE06 single point with band energies (12 atoms, 75 k-points, bands at 4 k-points): 84 s on 16 vCPUs (AMD EPYC).", "Our DFT code, r²SCAN single point with band energies (12 atoms, 147 k-points, bands at 4 k-points): 6 s on 4 vCPUs (Intel Xeon 6975P-C).", "Our DFT code, r²SCAN DFPT Γ-point phonons, permittivity and Born charges with their ground state (12 atoms, 75 k-points, further k-points of its own for the field's response): 13 s on 16 vCPUs (AMD EPYC).", "pydefect, finite-size charge corrections, 19 runs: 2 to 3 s each on 4 vCPUs, summing to 52 s.", "Its runs, timed or not, include those on the perfect crystal, and the semilocal search for the defect's structures."]}}